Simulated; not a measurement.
{"formula": "V2NiPd9", "space_group": "P4/mmm", "property": "orbital make-up of the electronic states", "method": {"name": "r²SCAN, with Löwdin's projections of the states", "program": "our DFT code", "known_error": "In our tests on 61 crystals, our DFT code and VASP agreed within 0.05 eV on a centre and 1 point on a share nine times in ten, but another choice of orbitals often changes a share by 10 to 60% of itself, and typically moves a centre by 0.1 eV, or by 0.3 for an early metal's d and 0.7 for a metal's p."}, "notes": ["Our DFT code projects the states on free atoms' orbitals, made orthogonal by Löwdin's method, and our own script averages over energy, so counts and shares are approximate.", "A shell's centre is the mean energy of the middle 80% of its filled states, over all its element's atoms, and its marks are the means around their 10% and 90% points. Its count includes its share of the bonds, so a formally empty shell has one too.", "Energies are from the Fermi level, and states are counted down to −12 eV, or −17 for V 3d. A shell may have gaps between its marks, so its centre is a mean and needn't be a level. Weight in a distant band can pull a mark far out, and the centre too.", "Densities of states are of both spins, and are converged to about 5%, except beside narrow peaks and in dips. Those at the Fermi level are averaged over about 0.1 eV, so beside a steep edge they take in its tail.", "The rest of the states lies in shells that aren't named, such as most elements' outer s, or in no orbital, as between the atoms. Most metals' empty p shells aren't projected on, so their neighbours' counts and shares take in part of that weight.", "The remaining notes are on the crystal's structure and ground state.", "r²SCAN can give a metal moments that are too large, or that the real one lacks, and can choose the wrong order."], "values": {"filled_shells": {"V 3d": {"electrons_per_atom": 3.7, "centre_eV": -2.05, "lower_mark_eV": -4.8, "upper_mark_eV": -0.2}, "Ni 3d": {"electrons_per_atom": 8.6, "centre_eV": -2.19, "lower_mark_eV": -4.2, "upper_mark_eV": -0.6}, "Pd 4d": {"electrons_per_atom": 9.3, "centre_eV": -3.02, "lower_mark_eV": -5.0, "upper_mark_eV": -0.9}}, "states_at_the_fermi_level_per_eV_per_atom": 1.12, "mean_states_per_eV_per_atom_in_ranges_from_the_fermi_level": {"−1.5 to 0 eV": 1.27, "−0.3 to 0 eV": 1.18, "0 to 0.3 eV": 0.89, "0 to 1.5 eV": 0.7}, "shares_at_the_fermi_level_percent": {"Pd 4d": 53, "V 3d": 29, "Ni 3d": 10, "the rest": 8}, "states_at_the_fermi_level_per_eV_per_atom_of_its_element": {"V 3d": 1.94, "Ni 3d": 1.29, "Pd 4d": 0.8}}, "structure": {"cell": {"a": 3.854, "c": 11.639}, "sites": [["V", "2g", 0, 0, 0.3266], ["Ni", "1a", 0, 0, 0], ["Pd", "1c", 0.5, 0.5, 0], ["Pd", "2e", 0, 0.5, 0.5], ["Pd", "2h", 0.5, 0.5, 0.3344], ["Pd", "4i", 0, 0.5, 0.168]], "relaxed_in": "r²SCAN", "starting_structure": "a calculated one from the Alexandria database"}, "ground_state": {"method": "r²SCAN", "program": "our DFT code", "energy_above_hull_meV_per_atom": 31, "magnetic_order": "antiferromagnetic"}, "notes_on_the_results": {"notes": ["Within 1.5 eV of the Fermi level the density of states, per eV and atom and averaged over about 0.1 eV, is highest (1.59) at −1.20 eV. Within 1.5 eV of the Fermi level it is lowest (0.49) at +0.75 eV."]}, "run_times": {"this_property": ["Our DFT code, r²SCAN single point with density of states (24 atoms, 7×7×7 k-mesh, 13×13×13 k-mesh for the density of states, spin-polarised): 11 min on 16 vCPUs (Intel Xeon)."]}}